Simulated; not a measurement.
{"formula": "ZrAl2", "space_group": "P6_3/mmc", "property": "phonon-limited electrical resistivity", "method": {"name": "Harmonic phonons and their coupling to the electrons by linear response in r²SCAN, without spin–orbit coupling, and then the Boltzmann equation, whose result our own script scales to the converged plasma energy", "program": "dft", "known_error": "In our tests it gave 0.35 to 1.6 times the measured resistivities of 37 compounds, and typically 0.85 times."}, "notes": ["The mesh of phonons stands for a supercell 16 Å wide. The electrons' smearing of 0.4 eV, with which the phonons were calculated, can hide a weak charge-density wave. For the sums over the Fermi surface, the phonons and their coupling were interpolated onto a much denser mesh.", "The resistivity that is given without an axis is the inverse of the conductivity's mean over directions, the mean free path is a mean too, and the plasma energy a root mean square.", "In our tests on 20 superconductors, λ in r²SCAN was typically 1.5 times the value inferred from experiment."], "caution": "Some of these results are doubtful; see the notes after them.", "values": {"resistivity_300K_microohm_cm": 35, "resistivity_by_axis_300K_microohm_cm": {"a": 41, "c": 28}, "resistivity_rise_300K_percent_per_K": 0.39, "resistivity_77K_microohm_cm": 3.7, "resistivity_of_8nm_wire_along_best_of_three_axes_300K_microohm_cm": 56, "current_weighted_mean_free_path_300K_nm": 14, "drude_lifetime_300K_fs": 32, "electronic_thermal_conductivity_by_wiedemann_franz_300K_W_per_m_K": 21, "plasma_energy_eV": 2.1, "plasma_energy_by_axis_eV": {"a": 1.9, "c": 2.5}, "root_mean_square_fermi_speed_1e6_m_per_s": 0.29, "states_of_both_spins_at_fermi_level_per_eV_per_atom": 0.36, "electron_phonon_coupling_lambda": 0.14, "transport_electron_phonon_coupling": 0.16, "phonon_energy_below_which_half_of_the_transport_coupling_lies_meV": 23, "phonon_energy_below_which_half_of_the_resistivity_at_77K_lies_meV": 21}, "structure": {"cell": {"a": 5.283, "c": 8.728}, "sites": [["Zr", "4f", "1/3", "2/3", 0.0646], ["Al", "2a", 0, 0, 0], ["Al", "6h", 0.8292, 0.6584, 0.25]], "relaxed_in": "r²SCAN", "starting_structure": "a calculated one from the Materials Project"}, "ground_state": {"method": "r²SCAN", "program": "dft", "energy_above_hull_meV_per_atom": 0, "magnetic_order": "none"}, "notes_on_the_results": {"notes": ["The density of states is averaged over much less than 0.1 eV, and a mean over that range differs from it.", "In μΩ cm, the resistivity is 1207 times the transport coupling, λ_tr, over the square of the plasma energy in eV, times 0.92 for how fully 300 K excites the phonons, and times 0.88 for the rest: the current favours the states that scatter least, and the bands change within kT of the Fermi level. The rise with temperature and the value at 77 K are by Ziman's formula, which at 77 K lay 10 to 80% above the full Boltzmann equation in our tests.", "The wire is a square one along c, the best of three directions at right angles, whose walls scatter every electron diffusely. Wires in other directions may differ: in our two tests on cubic metals, they gave up to 7% more in NiAl, and about twice as much in ReO₃.", "The mean free path isn't scaled to the converged plasma energy, and its convergence with the mesh for the Fermi surface wasn't checked. With an eighth of the points on the mesh for the Fermi surface, the resistivity comes out 2% lower, and changes by up to 2% along single directions, and the wire's differs by 16%. The density of states on the mesh for the Fermi surface is 3% below the converged one, so λ is probably about as much too low. The figure that is given for the states at the Fermi level is the converged one, and not the mesh's. The phonons' own mesh wasn't refined. At q = (0.5, 0, 0) and q = (0.5, 0, 0.5) in the reciprocal axes of the cell that is given, where a distortion would double the primitive cell, the phonons are merely interpolated, so an instability there could be missed.", "The remaining notes are on the crystal's structure and ground state.", "Learned potentials relaxed some other structures of this formula and put them higher, and DFT didn't calculate them, so one may still be lower."]}, "run_times": {"this_property": ["r²SCAN single point, 2 runs (12 atoms): 6 s (75 k-points) and 15 s (600 k-points) on 4 vCPUs (AMD EPYC).", "r²SCAN relaxation (12 atoms, 245 k-points, 2 steps): 6 s on 16 vCPUs (AMD EPYC).", "r²SCAN DFPT electron–phonon coupling with its ground state, Boltzmann resistivity and Eliashberg equations (12 atoms, 144 k-points, 18-point q-mesh, 3,888-point fine k- and q-mesh): 74 min on 60 vCPUs (Intel Xeon).", "Together these used 74 vCPU-hours."]}}